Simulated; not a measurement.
{"material": "amorphous Tm₀.₇Al₀.₃O₀.₉₁N₀.₃₉ on Si", "family": "amorphous insulators on silicon, germanium and other cubic channels", "design": {"channel": "Si", "host": "Tm", "guest": "Al", "share": 0.3, "nitrogen": 0.3}, "what": "one cell of amorphous Tm₀.₇Al₀.₃O₀.₉₁N₀.₃₉", "formula": "Al14Tm32N18O42", "method": "Quenched from the melt with the learned potential PET-MAD, which also gave the vibrations, and relaxed with its cell in r²SCAN (our DFT code). The gap with vibrations is from one snapshot, so its difference from the gap at rest is noisy. A gap is at Γ. It passes over one filled level for every 20 anions, and up to as many empty ones that are spread over fewer than ten atoms. The optical permittivity is from r²SCAN in VASP.", "check_against_measurements": {"summary": "This method failed its check, against internal photoemission from one group on 12 channels and photoemission from seven groups on silicon. Between channels, a change in the insulator's conduction edge over the channel's valence edge was 0.68 eV off (root mean square), where 0.5 was allowed and predicting no change gives 0.70. A change of insulator was 0.69 eV off for electrons, against 0.64, and 0.87 for holes, against 0.92. Without silica, both were about twice as far off as predicting no change. Against internal photoemission, the conduction edges of insulators other than silica lay 0.5 eV too low on silicon, on average, and 0.5 eV too high on germanium. Barriers for holes were 0.7 eV too high on average, and Al₂O₃'s and HfO₂'s on silicon 0.9 to 2.3 eV too high. Nine of the alloy channels weren't compared, SiGe among them. The channel's gap, which the barrier for electrons subtracts, is unchecked, as are the density, the permittivity and the bonds.", "properties": {}}, "known_limit": "Where our DFT code holds a lanthanide's 4f shell in the core, it uses pslibrary's PAW files with an added f projector. That projector was set by agreement with VASP, so a repeat in VASP isn't wholly independent.", "caveats": ["The learned potential treated Tm as Lu. DFT has Tm with its 4f shell in the core, so the edges leave out any 4f levels.", "By our own rule, a cell is partly crystallised if its cations' strongest Bragg peak is over half a perfect crystal's. Glassy ones have 0.15 to 0.4 of it, and some lie between.", "The hybrid's gaps of these glasses can miss those of real films by about 2 eV either way. Silica's is 9.9 eV against a measured 8.9 (Afanas'ev and Stesmans, 2000)."], "quench_ps": 14.1, "partly_crystallised": false, "density_g_cm3": 7.537, "optical_permittivity_zz": 4.126, "gap_ev": {"r2scan": 2.74, "hse06": 3.527, "dielectric_dependent_pbe0": 4.195, "dielectric_dependent_pbe0_with_vibrations": 4.02}, "cations": {"Al": {"anions_around": 4.143, "median_bond_angstrom": 1.833}, "Tm": {"anions_around": 6.125, "median_bond_angstrom": 2.278}}, "largest_force_left_ev_angstrom": 0.038, "structure_from_learned_potential": {"lattice_angstrom": [[11.368, 0.0, 0.0], [0.0, 11.368, 0.0], [0.0, 0.0, 11.368]], "sites_fractional": [["Tm", 0.0866, 0.6514, 0.7236], ["Tm", 0.4432, 0.4098, 0.5536], ["Al", 0.9506, 0.941, 0.7977], ["Tm", 0.393, 0.2402, 0.3433], ["N", 0.2467, 0.2909, 0.2023], ["Tm", 0.8779, 0.4447, 0.9747], ["Tm", 0.9232, 0.1831, 0.464], ["Tm", 0.9998, 0.7258, 0.0118], ["N", 0.9783, 0.4636, 0.1511], ["O", 0.7568, 0.0714, 0.4311], ["O", 0.7437, 0.3401, 0.0422], ["Tm", 0.6062, 0.2029, 0.0582], ["N", 0.6304, 0.4668, 0.5227], ["Tm", 0.7074, 0.6709, 0.2409], ["N", 0.1174, 0.583, 0.912], ["O", 0.1217, 0.1433, 0.4809], ["O", 0.8349, 0.6178, 0.9244], ["O", 0.712, 0.4899, 0.2521], ["O", 0.4544, 0.6626, 0.6732], ["Tm", 0.2571, 0.2077, 0.6165], ["Tm", 0.2095, 0.8271, 0.2058], ["Al", 0.1852, 0.5306, 0.4995], ["N", 0.7326, 0.2893, 0.3764], ["N", 0.4934, 0.8367, 0.5109], ["O", 0.3273, 0.7564, 0.3364], ["Tm", 0.6834, 0.959, 0.8022], ["Tm", 0.3178, 0.7482, 0.5641], ["Tm", 0.527, 0.8751, 0.0335], ["O", 0.2863, 0.6024, 0.1322], ["Al", 0.4878, 0.6964, 0.8202], ["Al", 0.0113, 0.5749, 0.2722], ["N", 0.857, 0.8561, 0.9004], ["N", 0.045, 0.724, 0.2181], ["N", 0.979, 0.8255, 0.6754], ["N", 0.3538, 0.0484, 0.3787], ["O", 0.9036, 0.5846, 0.3868], ["Al", 0.8151, 0.2224, 0.7702], ["O", 0.3847, 0.9296, 0.1419], ["O", 0.5392, 0.1438, 0.2457], ["Tm", 0.8261, 0.4616, 0.5126], ["Al", 0.2928, 0.2314, 0.0492], ["O", 0.543, 0.6616, 0.3413], ["O", 0.1708, 0.4944, 0.6559], ["O", 0.1269, 0.9655, 0.2997], ["Al", 0.1305, 0.9002, 0.6757], ["Al", 0.7429, 0.7396, 0.9775], ["O", 0.3977, 0.5731, 0.8737], ["Tm", 0.8318, 0.0349, 0.0283], ["O", 0.9807, 0.2178, 0.2876], ["N", 0.6393, 0.7613, 0.8402], ["Al", 0.4511, 0.0096, 0.2576], ["O", 0.0027, 0.3729, 0.4862], ["O", 0.6203, 0.7219, 0.0826], ["O", 0.8335, 0.7508, 0.1178], ["O", 0.2207, 0.9306, 0.5504], ["Tm", 0.8378, 0.3264, 0.2078], ["Tm", 0.4412, 0.0186, 0.5623], ["O", 0.1451, 0.2769, 0.7391], ["Tm", 0.8137, 0.7098, 0.7443], ["O", 0.38, 0.3387, 0.7157], ["N", 0.1004, 0.0066, 0.7935], ["Tm", 0.1271, 0.3213, 0.3506], ["Tm", 0.5849, 0.6558, 0.5438], ["Tm", 0.0051, 0.3782, 0.6781], ["O", 0.9169, 0.5556, 0.6651], ["Tm", 0.4756, 0.2049, 0.806], ["Al", 0.923, 0.8307, 0.2232], ["N", 0.475, 0.2147, 0.5303], ["Tm", 0.0748, 0.0998, 0.1639], ["O", 0.6596, 0.2191, 0.7702], ["O", 0.8331, 0.8306, 0.3491], ["O", 0.9581, 0.1721, 0.0337], ["Tm", 0.6633, 0.2065, 0.5666], ["O", 0.9539, 0.9548, 0.1408], ["Al", 0.2019, 0.019, 0.4209], ["Al", 0.6302, 0.4178, 0.363], ["O", 0.9188, 0.3191, 0.8416], ["Al", 0.4735, 0.8015, 0.3582], ["N", 0.8472, 0.2675, 0.619], ["Tm", 0.3679, 0.5669, 0.2978], ["O", 0.7591, 0.1378, 0.1755], ["N", 0.4386, 0.2406, 0.9841], ["O", 0.1513, 0.5148, 0.3408], ["Tm", 0.2561, 0.962, 0.9025], ["O", 0.2697, 0.3425, 0.4756], ["O", 0.4052, 0.8142, 0.9038], ["Tm", 0.9363, 0.7419, 0.4879], ["O", 0.1984, 0.3363, 0.963], ["O", 0.5675, 0.9056, 0.2891], ["O", 0.2235, 0.7842, 0.7336], ["N", 0.7525, 0.7399, 0.5639], ["Tm", 0.0789, 0.1824, 0.8921], ["O", 0.6267, 0.0169, 0.6243], ["N", 0.2025, 0.0999, 0.0173], ["Al", 0.6897, 0.1463, 0.3104], ["O", 0.3395, 0.5679, 0.4883], ["O", 0.4768, 0.4112, 0.3358], ["Tm", 0.2783, 0.6801, 0.9639], ["O", 0.1242, 0.675, 0.5266], ["O", 0.3593, 0.0729, 0.7302], ["N", 0.6327, 0.026, 0.9721], ["Tm", 0.2665, 0.4397, 0.8202], ["O", 0.8535, 0.0721, 0.8086], ["Tm", 0.1635, 0.4559, 0.098], ["Tm", 0.6872, 0.9008, 0.475], ["O", 0.168, 0.8274, 0.0128]]}, "structure_after_r2scan": {"lattice_angstrom": [[11.319, -0.072, -0.144], [-0.072, 11.396, 0.038], [-0.144, 0.038, 11.459]], "sites_fractional": [["Tm", 0.0929, 0.6471, 0.7255], ["Tm", 0.4424, 0.4065, 0.5589], ["Al", 0.9526, 0.9393, 0.7992], ["Tm", 0.39, 0.2357, 0.3435], ["N", 0.2381, 0.2798, 0.205], ["Tm", 0.8772, 0.4439, 0.9691], ["Tm", 0.9222, 0.1833, 0.4622], ["Tm", 0.0022, 0.715, 0.0179], ["N", 0.9738, 0.4766, 0.1474], ["O", 0.7566, 0.0705, 0.4278], ["O", 0.7386, 0.3462, 0.0412], ["Tm", 0.6002, 0.2098, 0.0617], ["N", 0.6299, 0.4618, 0.5233], ["Tm", 0.7114, 0.6724, 0.2416], ["N", 0.1187, 0.577, 0.9142], ["O", 0.1264, 0.1467, 0.4763], ["O", 0.8341, 0.6178, 0.9223], ["O", 0.7093, 0.4906, 0.2584], ["O", 0.4547, 0.668, 0.6754], ["Tm", 0.2564, 0.2039, 0.6224], ["Tm", 0.2087, 0.8429, 0.2048], ["Al", 0.1926, 0.5218, 0.5039], ["N", 0.7282, 0.289, 0.3757], ["N", 0.4945, 0.8348, 0.5062], ["O", 0.328, 0.7559, 0.3237], ["Tm", 0.6854, 0.9575, 0.8014], ["Tm", 0.3165, 0.7467, 0.5657], ["Tm", 0.5308, 0.8791, 0.0352], ["O", 0.2891, 0.5854, 0.1295], ["Al", 0.4887, 0.6984, 0.8223], ["Al", 0.0167, 0.5807, 0.272], ["N", 0.855, 0.8589, 0.8991], ["N", 0.0486, 0.7299, 0.219], ["N", 0.9805, 0.8251, 0.6766], ["N", 0.3521, 0.0406, 0.373], ["O", 0.9078, 0.5851, 0.3829], ["Al", 0.8172, 0.2217, 0.7655], ["O", 0.3829, 0.9368, 0.1318], ["O", 0.5356, 0.145, 0.2456], ["Tm", 0.8279, 0.4663, 0.5099], ["Al", 0.2869, 0.2266, 0.052], ["O", 0.5455, 0.6627, 0.3399], ["O", 0.1803, 0.4931, 0.6628], ["O", 0.1165, 0.9686, 0.3037], ["Al", 0.1332, 0.9003, 0.6789], ["Al", 0.745, 0.7409, 0.9745], ["O", 0.4009, 0.5724, 0.8737], ["Tm", 0.83, 0.0444, 0.0271], ["O", 0.9742, 0.2281, 0.2891], ["N", 0.6409, 0.7638, 0.8384], ["Al", 0.4488, 0.0092, 0.2535], ["O", 0.0036, 0.3766, 0.4885], ["O", 0.6239, 0.7255, 0.0802], ["O", 0.8372, 0.7504, 0.1155], ["O", 0.2206, 0.9338, 0.5522], ["Tm", 0.8324, 0.3369, 0.2088], ["Tm", 0.4403, 0.0152, 0.5616], ["O", 0.1475, 0.2739, 0.7428], ["Tm", 0.817, 0.7104, 0.7423], ["O", 0.3848, 0.3312, 0.7196], ["N", 0.1032, 0.0051, 0.7954], ["Tm", 0.1256, 0.3243, 0.3546], ["Tm", 0.5806, 0.6523, 0.5433], ["Tm", 0.0086, 0.3787, 0.679], ["O", 0.9206, 0.5558, 0.6642], ["Tm", 0.4813, 0.1955, 0.8102], ["Al", 0.9249, 0.8346, 0.2217], ["N", 0.4673, 0.2115, 0.5287], ["Tm", 0.0717, 0.1108, 0.1698], ["O", 0.6622, 0.2227, 0.7627], ["O", 0.8343, 0.8277, 0.3458], ["O", 0.9556, 0.1819, 0.0364], ["Tm", 0.6617, 0.2075, 0.5628], ["O", 0.9477, 0.9627, 0.1433], ["Al", 0.2003, 0.0193, 0.4209], ["Al", 0.6261, 0.4167, 0.365], ["O", 0.9192, 0.3194, 0.8378], ["Al", 0.4736, 0.7998, 0.3549], ["N", 0.8512, 0.2641, 0.6162], ["Tm", 0.3651, 0.566, 0.2993], ["O", 0.7542, 0.1434, 0.1731], ["N", 0.4293, 0.2426, 0.9817], ["O", 0.1554, 0.5161, 0.3398], ["Tm", 0.2568, 0.9594, 0.912], ["O", 0.2636, 0.3532, 0.4852], ["O", 0.4083, 0.8127, 0.907], ["Tm", 0.9394, 0.7398, 0.4874], ["O", 0.1923, 0.3297, 0.9658], ["O", 0.5649, 0.9054, 0.2837], ["O", 0.2268, 0.7848, 0.7328], ["N", 0.754, 0.7337, 0.5589], ["Tm", 0.0734, 0.1795, 0.8917], ["O", 0.6298, 0.0155, 0.6203], ["N", 0.1951, 0.0949, 0.0228], ["Al", 0.6899, 0.1472, 0.308], ["O", 0.3461, 0.5702, 0.4899], ["O", 0.4724, 0.4087, 0.3359], ["Tm", 0.2823, 0.6745, 0.9685], ["O", 0.1285, 0.667, 0.5284], ["O", 0.362, 0.0698, 0.7288], ["N", 0.6261, 0.0371, 0.9625], ["Tm", 0.275, 0.4287, 0.8275], ["O", 0.8589, 0.0752, 0.8126], ["Tm", 0.1592, 0.4496, 0.0981], ["Tm", 0.6873, 0.8988, 0.4725], ["O", 0.1691, 0.8207, 0.0143]]}, "run_times": ["r²SCAN and HSE06 on the channel's crystal in our DFT code (8 atoms): 26 s on 16 vCPUs (Intel Xeon).", "melt, quench and vibrations of the glass with PET-MAD, 6 runs (106 atoms): 1,789 to 2,173 s each on 4 vCPUs (AMD EPYC).", "r²SCAN relaxation of the glass in our DFT code, 6 runs (106 atoms): 152 to 330 s each on 16 vCPUs (AMD EPYC, Intel Xeon).", "levels of the glass in our DFT code, once with HSE06 and twice with dielectric-dependent PBE0, 6 runs (106 atoms): 190 to 588 s each on 16 vCPUs (AMD EPYC, Intel Xeon).", "melt and quench of the insulator on the channel with PET-MAD, 10 runs (224 atoms): 635 to 2,392 s each on 16 vCPUs (AMD EPYC, Intel Xeon).", "r²SCAN relaxation of the stack in our DFT code, 10 runs (224 atoms): 173 to 443 s each on 16 vCPUs (AMD EPYC, Intel Xeon)."]}